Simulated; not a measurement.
{"formula": "Sr2Ni3ZnAs4", "space_group": "P-4m2", "property": "band gap", "method": {"name": "HSE06, without phonons or spin–orbit coupling", "program": "dft", "known_error": "In our tests HSE06 closed several narrow gaps, of up to 0.3 eV, and an optical one of 0.75 eV. A zero can also be false where the real crystal has a lower symmetry."}, "values": {"band_gap_eV": 0.0}, "structure": {"cell": {"a": 4.246, "c": 9.9}, "sites": [["Sr", "2g", 0, 0.5, 0.2573], ["Ni", "1a", 0, 0, 0], ["Ni", "2g", 0, 0.5, 0.6126], ["Zn", "1b", 0.5, 0.5, 0], ["As", "1c", 0.5, 0.5, 0.5], ["As", "1d", 0, 0, 0.5], ["As", "2g", 0, 0.5, 0.8592]], "relaxed_in": "r²SCAN", "starting_structure": "a calculated one from the Alexandria database"}, "ground_state": {"method": "r²SCAN", "program": "dft", "energy_above_hull_meV_per_atom": 49, "band_gap_eV": 0.0, "magnetic_order": "none"}, "run_times": {"this_property": ["HSE06 single point with band energies (10 atoms, 147 k-points, bands at 9 k-points): 39 s on 16 vCPUs (AMD EPYC)."]}}